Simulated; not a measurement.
{"formula": "La2ScAg2", "space_group": "P4/mbm", "property": "electric field gradients and quadrupole couplings", "method": {"name": "r²SCAN", "program": "dft", "known_error": "In our tests on 74 crystals, 83 quadrupole couplings of various elements lay typically 10% from the measured ones, and within 25% four times in five, though small ones can be far off."}, "notes": ["The gradients are for atoms at rest. Vzz is the tensor's principal value of largest size. A coupling is the size of eQVzz/h, for the isotope's tabulated quadrupole moment Q (Stone, IAEA, INDC(NDS)-0833, 2021)."], "caution": "Some of these results are doubtful; see the notes after them.", "structure": {"cell": {"a": 8.348, "c": 3.991}, "sites": [["La", "4g", 0.1784, 0.6784, 0], ["Sc", "2b", 0, 0, 0.5], ["Ag", "4h", 0.3769, 0.8769, 0.5]], "relaxed_in": "r²SCAN", "starting_structure": "a calculated one from the Alexandria database"}, "values": {"sites": {"La": {"Vzz_1e21_V_per_m2": -2.56, "asymmetry": 0.77, "isotope": "139La", "quadrupole_coupling_size_MHz": 12.7, "highest_NQR_line_MHz": 2.56}, "Sc": {"Vzz_1e21_V_per_m2": 0.16, "asymmetry": 0.0, "Vzz_axis": "along c", "isotope": "45Sc", "quadrupole_coupling_size_MHz": 0.844, "highest_NQR_line_MHz": 0.181}, "Ag": {"Vzz_1e21_V_per_m2": 13.3, "asymmetry": 0.72}}}, "ground_state": {"method": "r²SCAN", "program": "dft", "energy_above_hull_meV_per_atom": 63, "magnetic_order": "none"}, "notes_on_the_results": {"notes": ["At Sc, a coarser mesh of k-points changes the gradient by 5%.", "At La and Ag, a coarser mesh of k-points may change the gradient by up to a quarter, or by 0.04 × 10²¹ V/m² where it is small."]}, "run_times": {"this_property": ["r²SCAN single point with electric field gradients, 2 runs (10 atoms): 12 s (704 k-points) and 18 s (1,372 k-points) on 16 vCPUs (AMD EPYC)."]}}